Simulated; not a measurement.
{"formula": "Na3As", "space_group": "P6_3/mmc", "property": "point defect", "of": {"defect": "Li on Na's site", "site": ["Na", "2b", 0, 0, 0.25]}, "method": {"name": "HSE06 supercell at one k-point, with the atoms held where r²SCAN left them after a search in PBEsol, and corrected for its size", "program": "VASP 6.6.1, with our DFT code for the band gap and the permittivities, and pydefect 0.10.1 for the correction"}, "notes": ["VASP then ran HSE06 on one of the defect's structures and on the perfect cell, with the atoms held. Those are the states that were stable in r²SCAN or might become so, and the hybrid hasn't tested any other charge. The valence-band top is the perfect cell's highest level, moved by r²SCAN's step from its k-point to the true top, and the gap of 0.7 eV is HSE06's by our DFT code.", "An electron that might trap itself beside it wasn't sought. Only the nearest neighbours are listed, so longer bonds may be left out."], "structure": {"cell": {"a": 5.04, "c": 8.976}, "sites": [["Na", "2b", 0, 0, 0.25], ["Na", "4f", "1/3", "2/3", 0.5808], ["As", "2c", "1/3", "2/3", 0.25]], "relaxed_in": "r²SCAN", "starting_structure": "a calculated one from the Materials Project"}, "values": {"host_band_gap_eV": 0.74, "stable_charges": [0], "transition_levels": []}, "ground_state": {"method": "r²SCAN", "program": "our DFT code", "energy_above_hull_meV_per_atom": 0, "magnetic_order": "none"}, "notes_on_the_results": {"notes": ["Charges from +2 to −2 were calculated, in a supercell of 48 atoms whose images lie 10.1 Å apart. There, at one mean-value k-point, away from Γ, VASP relaxed 18 defect structures with PBEsol, and then, with r²SCAN, the best at each charge that the defect held. A relaxation stops, often at its first step in the second functional, once it is predicted to gain under 4 meV more in the first or 8 meV in the second, and that gain is counted. One that runs out of steps may have up to 50 meV left. The size correction (after Kumagai and Oba) uses a static permittivity of 12.2 to 13.4 by axis. Of two sites it is on the one that is lowest at a charge of 0, by 0.19 eV in PBEsol. Its other charges were started only there, and on another site its levels may differ.", "The defect is neutral at every Fermi level, with no level found in the gap. No positive state was found to be stable in the gap. No negative state was found to be stable in the gap.", "Counting from the valence-band top, the study from r²SCAN's energies, in the same gap, has no level in the gap.", "At a charge of 0, it has 3 As at 2.76 Å and 6 Na at 3.15 to 3.21 Å, where Na had 3 As at 2.91 Å and 6 Na at 3.28 Å.", "The remaining notes are on the crystal's structure and ground state.", "At its size, the gap in r²SCAN is typically 20 to 40% too narrow, by our tests, and can be under half the real one."], "on_the_method": {"known_error": "This sort of defect wasn't checked systematically, but donors' levels deeper than 0.1 eV were 0.3 eV from measured ones on average, and anion vacancies' 0.5 eV."}}, "run_times": {"this_property": ["Our DFT code, r²SCAN single point (8 atoms, 75 k-points): 5 s on 4 vCPUs (Intel Xeon).", "Our DFT code, HSE06 single point with band energies (8 atoms, 81 k-points, bands at 1 k-point): 29 s on 16 vCPUs (Intel Xeon).", "Our DFT code, r²SCAN single point with band energies (8 atoms, 144 k-points, bands at 4 k-points): 8 s on 4 vCPUs (Intel Xeon).", "Our DFT code, r²SCAN DFPT Γ-point phonons, permittivity and Born charges with their ground state (8 atoms, 320 k-points, further k-points of its own for the field's response): 54 s on 16 vCPUs (Intel Xeon).", "pydefect, finite-size charge corrections, 17 runs: 2 to 3 s each on 4 vCPUs (AMD EPYC), summing to 43 s.", "Its runs, timed or not, include those on the perfect crystal, and the semilocal search for the defect's structures."]}}